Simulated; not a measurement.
{"series": "recombinative desorption, as the crystal changes (reaction: Cl* + H* → HCl(g); face: (001)-2×1; cover of the other sites: H; strain: that of growth on Ge; at the two atoms of one dimer (Ge–Cl and Ge–H))", "what_changes": "the crystal", "about": "These values are gathered from the members' own records, and the series may have further members that aren't given here. A pair of members is compared in the methods that have both. The methods disagree on it if two put it in opposite orders, each by more than any stated margin, and it's otherwise too close to tell if one is within that margin. Signs are counted likewise. A percentage is null where the mean size is within the margin. Agreement between methods doesn't show that they're right.", "quantities": [{"quantity": "the largest rise on the whole way from the reactants to the products, any desorption included, in eV", "methods_and_checks": [{"for": ["Ge"], "about": "Plane-wave PAW DFT on slabs in the DFT code, with no zero-point terms. A learned potential proposed the structures, r²SCAN+rVV10 converged them, and any other method is a single point on those. This sort of step missed our check against measurements. Against 6 measured barriers to the desorption of H₂ from Si, Ge and diamond, and of HCl and HBr from Ge, with zero-point terms added and the lowest of our mechanisms for each, r²SCAN+rVV10 was off by 0.33 eV on average (15% of their mean size), and too high in 4. On the same structures the error was 0.34 eV (15%) in HSE06-D3(BJ), 0.43 eV (19%) in rev-vdW-DF2, 0.49 eV (21%) in RPBE. Of 8 differences over 0.3 eV between those cases, r²SCAN+rVV10 had the right sign in 8, and was off by 0.63 eV (39%) on average. Most of the references rest on desorption peaks with an assumed prefactor, and are uncertain by about 15%. The largest misses, on diamond, are each for one mechanism. RPBE has no dispersion term, so can put a state that dispersion binds, as it does a large adsorbed molecule, far too high. The methods' agreement is therefore also counted without it. A value “on a cluster” is a hybrid's on the slab, corrected to the named method on a cluster that is cut from it, and so isn't independent of that hybrid's."}, {"for": ["Ge₀.₈₇₅Sn₀.₁₂₅"], "about": "Plane-wave PAW DFT on slabs in the DFT code, with no zero-point terms. A learned potential proposed the structures, r²SCAN+rVV10 converged them, and any other method is a single point on those. This sort of step missed our check against measurements. Against 6 measured barriers to the desorption of H₂ from Si, Ge and diamond, and of HCl and HBr from Ge, with zero-point terms added and the lowest of our mechanisms for each, r²SCAN+rVV10 was off by 0.33 eV on average (15% of their mean size), and too high in 4. On the same structures the error was 0.34 eV (15%) in HSE06-D3(BJ), 0.43 eV (19%) in rev-vdW-DF2, 0.49 eV (21%) in RPBE. Of 8 differences over 0.3 eV between those cases, r²SCAN+rVV10 had the right sign in 8, and was off by 0.63 eV (39%) on average. Most of the references rest on desorption peaks with an assumed prefactor, and are uncertain by about 15%. The largest misses, on diamond, are each for one mechanism. RPBE has no dispersion term, so can put a state that dispersion binds, as it does a large adsorbed molecule, far too high. The methods' agreement is therefore also counted without it."}], "members": [{"member": "Ge", "note": "No saddle was found. Its own record lists a doubt.", "r²SCAN+rVV10": 2.12, "HSE06-D3(BJ)": 2.08, "rev-vdW-DF2": 1.72, "RPBE": 1.44, "ωB97M-V on a cluster": 2.16}, {"member": "Ge₀.₈₇₅Sn₀.₁₂₅", "r²SCAN+rVV10": 1.96, "HSE06-D3(BJ)": 1.94, "rev-vdW-DF2": 1.55, "RPBE": 1.49}], "agreement": {"margin": 0.03, "all methods but RPBE and ωB97M-V on a cluster": {"on_each_member's_sign": {"agree": 2, "disagree": 0}, "on_each_pair's_order": {"agree": 1, "disagree": 0}}, "all methods": {"on_each_member's_sign": {"agree": 2, "disagree": 0}, "on_each_pair's_order": {"agree": 0, "disagree": 1}}, "HSE06-D3(BJ) against r²SCAN+rVV10": {"on_each_member's_sign": {"agree": 2, "disagree": 0}, "on_each_pair's_order": {"agree": 1, "disagree": 0}, "mean_difference": -0.03, "mean_absolute_difference_as_percent_of_the_mean_size": 1.5, "mean_absolute_difference_in_changes_between_members_as_percent_of_their_mean_size": 12.5}, "rev-vdW-DF2 against r²SCAN+rVV10": {"on_each_member's_sign": {"agree": 2, "disagree": 0}, "on_each_pair's_order": {"agree": 1, "disagree": 0}, "mean_difference": -0.405, "mean_absolute_difference_as_percent_of_the_mean_size": 19.9, "mean_absolute_difference_in_changes_between_members_as_percent_of_their_mean_size": 6.2}, "RPBE against r²SCAN+rVV10": {"on_each_member's_sign": {"agree": 2, "disagree": 0}, "on_each_pair's_order": {"agree": 0, "disagree": 1}, "mean_difference": -0.575, "mean_absolute_difference_as_percent_of_the_mean_size": 28.2, "mean_absolute_difference_in_changes_between_members_as_percent_of_their_mean_size": 131.2}}}, {"quantity": "the reaction energy, in eV", "methods_and_checks": [{"for": ["Ge"], "about": "Plane-wave PAW DFT on slabs in the DFT code, with no zero-point terms. A learned potential proposed the structures, r²SCAN+rVV10 converged them, and any other method is a single point on those. This sort of step missed our check against measurements. Against 6 measured barriers to the desorption of H₂ from Si, Ge and diamond, and of HCl and HBr from Ge, with zero-point terms added and the lowest of our mechanisms for each, r²SCAN+rVV10 was off by 0.33 eV on average (15% of their mean size), and too high in 4. On the same structures the error was 0.34 eV (15%) in HSE06-D3(BJ), 0.43 eV (19%) in rev-vdW-DF2, 0.49 eV (21%) in RPBE. Of 8 differences over 0.3 eV between those cases, r²SCAN+rVV10 had the right sign in 8, and was off by 0.63 eV (39%) on average. Most of the references rest on desorption peaks with an assumed prefactor, and are uncertain by about 15%. The largest misses, on diamond, are each for one mechanism. RPBE has no dispersion term, so can put a state that dispersion binds, as it does a large adsorbed molecule, far too high. The methods' agreement is therefore also counted without it. A value “on a cluster” is a hybrid's on the slab, corrected to the named method on a cluster that is cut from it, and so isn't independent of that hybrid's."}, {"for": ["Ge₀.₈₇₅Sn₀.₁₂₅"], "about": "Plane-wave PAW DFT on slabs in the DFT code, with no zero-point terms. A learned potential proposed the structures, r²SCAN+rVV10 converged them, and any other method is a single point on those. This sort of step missed our check against measurements. Against 6 measured barriers to the desorption of H₂ from Si, Ge and diamond, and of HCl and HBr from Ge, with zero-point terms added and the lowest of our mechanisms for each, r²SCAN+rVV10 was off by 0.33 eV on average (15% of their mean size), and too high in 4. On the same structures the error was 0.34 eV (15%) in HSE06-D3(BJ), 0.43 eV (19%) in rev-vdW-DF2, 0.49 eV (21%) in RPBE. Of 8 differences over 0.3 eV between those cases, r²SCAN+rVV10 had the right sign in 8, and was off by 0.63 eV (39%) on average. Most of the references rest on desorption peaks with an assumed prefactor, and are uncertain by about 15%. The largest misses, on diamond, are each for one mechanism. RPBE has no dispersion term, so can put a state that dispersion binds, as it does a large adsorbed molecule, far too high. The methods' agreement is therefore also counted without it."}], "members": [{"member": "Ge", "note": "Its own record lists a doubt.", "r²SCAN+rVV10": 2.12, "HSE06-D3(BJ)": 2.08, "rev-vdW-DF2": 1.72, "RPBE": 1.44, "ωB97M-V on a cluster": 2.16}, {"member": "Ge₀.₈₇₅Sn₀.₁₂₅", "r²SCAN+rVV10": 1.96, "HSE06-D3(BJ)": 1.94, "rev-vdW-DF2": 1.55, "RPBE": 1.26}], "agreement": {"margin": 0.03, "all methods but RPBE and ωB97M-V on a cluster": {"on_each_member's_sign": {"agree": 2, "disagree": 0}, "on_each_pair's_order": {"agree": 1, "disagree": 0}}, "all methods": {"on_each_member's_sign": {"agree": 2, "disagree": 0}, "on_each_pair's_order": {"agree": 1, "disagree": 0}}, "HSE06-D3(BJ) against r²SCAN+rVV10": {"on_each_member's_sign": {"agree": 2, "disagree": 0}, "on_each_pair's_order": {"agree": 1, "disagree": 0}, "mean_difference": -0.03, "mean_absolute_difference_as_percent_of_the_mean_size": 1.5, "mean_absolute_difference_in_changes_between_members_as_percent_of_their_mean_size": 12.5}, "rev-vdW-DF2 against r²SCAN+rVV10": {"on_each_member's_sign": {"agree": 2, "disagree": 0}, "on_each_pair's_order": {"agree": 1, "disagree": 0}, "mean_difference": -0.405, "mean_absolute_difference_as_percent_of_the_mean_size": 19.9, "mean_absolute_difference_in_changes_between_members_as_percent_of_their_mean_size": 6.2}, "RPBE against r²SCAN+rVV10": {"on_each_member's_sign": {"agree": 2, "disagree": 0}, "on_each_pair's_order": {"agree": 1, "disagree": 0}, "mean_difference": -0.69, "mean_absolute_difference_as_percent_of_the_mean_size": 33.8, "mean_absolute_difference_in_changes_between_members_as_percent_of_their_mean_size": 12.5}}}]}